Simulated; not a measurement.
{"material": "amorphous In₉₁W₉ oxide", "family": "amorphous oxide semiconductors", "design": {"base": "In", "second": "W", "second_percent": 9, "third": null, "third_percent": 0, "fourth": null, "fourth_percent": 0}, "nominal_atomic_percent": {"In": 34.54, "O": 62.05, "W": 3.42}, "method": "One cell of this glass, which learned potentials quenched from the melt and DFT then relaxed. One cell's values scatter about the glass's. Springs kept the hot anions from pairing. So fast a quench leaves more disorder than a real glass has, and the composition may really crystallise or unmix. VASP then calculated the cells in r²SCAN+rVV10 at one k-point, without spin. A cell counts as relaxed if no force is over 0.15 eV/Å. A learned potential proposes how the ions follow a strain or a field, and directions in which it slides are pinned. That can leave one cell's modulus a fifth too high. The moduli are Voigt's averages, an upper bound. Neighbours are counted within 1.32 times the cation's usual distance to its three nearest anions, and their means are over the cations. The mean bond length averages each kind of bond's median. The formation energy is from the elements' crystals and molecules, whose runs had their own cutoff and k-meshes, with no correction. The electrons' responses are plain r²SCAN's. The spectrum is of independent electrons on a finer mesh, with the empty bands raised by HSE06's shift. Tauc's line is fitted where α is 30,000 to 200,000 per cm, and no gap is given where it ends well below the cells' lowest transitions. The index is at 633 nm, from ε∞ in a finite field, with that spectrum's dispersion.", "check_against_measurements": {"summary": "Against measurements on dense films and bulk glasses of oxides and oxynitrides, this method's mean error, and its root-mean-square error in a change, were: density 1% low and 5% (45 cases); Young's modulus 18% low and 21% (29 cases); index 1% high and 3% (34 cases); dielectric constant κ 3% low and 37% (76 cases); Tauc gap 13% low and 23% (31 cases, and 1 with no value). Over amorphous materials of all sorts, they were 1% high and 2% for 50 bond lengths, and 1% high and 13% for 53 coordination numbers. No formation energy or thermal conductivity was compared.", "properties": {"density": {"bar": "met", "least_change_taken_as_resolved": "12%"}, "Young's modulus": {"bar": "missed, with an error in a change of 21% (23% among films), against a bar of 11% and 64% for predicting no change", "least_change_taken_as_resolved": "26%"}, "refractive index": {"bar": "missed, with an error in a change of 4.1% among films, against a bar of 3.5% and 19% for predicting no change", "least_change_taken_as_resolved": "7%"}, "dielectric constant κ": {"bar": "missed, with an error in a change of 37% (45% among films), against a bar of 15% and 90% for predicting no change", "least_change_taken_as_resolved": "57%"}, "mean bond length": {"bar": "missed, with an error in a change of 2.7% among films, against a bar of 2% and 22% for predicting no change", "least_change_taken_as_resolved": "4%"}, "mean coordination number": {"bar": "missed, with an error in a change of 13% (15% among films), against a bar of 10% and 69% for predicting no change", "least_change_taken_as_resolved": "17%"}}}, "atoms_in_the_cell": {"In": 34, "O": 60, "W": 3}, "density_g_per_cm3": 7.089, "youngs_modulus_gpa": 106.462, "mean_coordination": 5.784, "mean_bond_length_angstrom": 2.144, "formation_energy_ev_per_atom": -1.843, "bulk_modulus_gpa": 108.603, "shear_modulus_gpa": 39.825, "failures": [], "structure_from_the_learned_potential": {"cubic_cell_side_angstrom": 10.842, "positions_angstrom": {"In": [[1.587, 10.278, 3.169], [1.354, 6.784, 2.71], [6.745, 2.276, 2.367], [7.292, 5.548, 1.875], [10.542, 3.221, 7.514], [4.208, 2.607, 7.299], [9.54, 6.187, 4.954], [4.343, 8.253, 1.779], [4.55, 0.698, 4.713], [6.619, 7.039, 4.811], [4.849, 6.146, 7.875], [9.438, 8.064, 2.068], [1.586, 2.316, 9.664], [6.503, 7.392, 10.293], [10.152, 0.274, 0.615], [10.018, 9.399, 5.327], [7.154, 9.87, 4.246], [8.638, 2.937, 10.501], [3.435, 7.844, 4.957], [4.154, 5.081, 2.562], [1.808, 8.424, 9.919], [1.71, 10.641, 6.931], [3.554, 2.071, 1.771], [5.514, 3.255, 10.229], [4.056, 10.729, 10.218], [7.499, 4.418, 7.804], [7.059, 1.082, 7.279], [9.916, 6.068, 10.244], [2.117, 3.759, 4.904], [9.433, 2.109, 4.731], [6.317, 3.858, 4.968], [6.96, 10.538, 0.997], [2.796, 5.047, 10.445], [4.803, 9.477, 7.384]], "O": [[7.866, 9.287, 2.388], [7.078, 2.576, 8.99], [8.624, 9.818, 10.527], [8.27, 10.442, 8.012], [8.624, 2.632, 6.786], [5.453, 4.363, 6.914], [4.106, 3.936, 0.805], [2.871, 9.731, 8.564], [1.145, 1.621, 7.776], [5.535, 6.568, 1.193], [10.384, 1.855, 10.168], [8.266, 8.234, 5.371], [7.759, 5.411, 5.897], [3.116, 2.06, 5.654], [10.726, 9.919, 2.124], [6.096, 10.353, 5.988], [10.669, 9.423, 7.361], [1.988, 7.435, 6.59], [3.409, 9.903, 5.798], [8.851, 7.688, 8.798], [0.162, 3.237, 5.445], [2.58, 8.436, 3.172], [4.913, 3.042, 3.252], [8.262, 1.327, 1.093], [10.722, 7.738, 4.05], [3.638, 3.282, 9.17], [0.102, 5.022, 3.291], [0.127, 7.127, 0.982], [9.212, 4.457, 9.023], [8.765, 0.212, 4.957], [0.627, 6.935, 9.05], [2.957, 9.216, 0.528], [10.51, 2.148, 2.569], [6.103, 0.451, 3.132], [1.059, 4.356, 8.767], [6.209, 5.356, 9.333], [0.777, 10.672, 5.032], [4.983, 0.664, 8.311], [5.312, 8.392, 3.711], [8.383, 6.538, 3.26], [9.704, 4.374, 1.0], [5.571, 9.276, 0.243], [5.562, 8.021, 8.618], [2.09, 3.381, 2.826], [4.999, 7.312, 6.168], [2.505, 1.121, 0.192], [10.719, 5.678, 6.647], [2.599, 4.814, 6.727], [5.833, 2.055, 5.886], [7.955, 3.226, 3.778], [2.858, 6.327, 1.299], [5.91, 5.438, 3.66], [7.016, 3.77, 0.864], [3.04, 6.4, 8.907], [0.149, 9.755, 9.86], [3.29, 0.482, 3.043], [1.318, 3.794, 0.493], [2.812, 5.779, 4.098], [5.349, 1.348, 0.536], [8.248, 6.843, 0.449]], "W": [[0.289, 3.719, 2.031], [1.446, 6.004, 7.523], [9.425, 9.363, 8.837]]}}, "structure_relaxed_by_dft": {"cubic_cell_side_angstrom": 10.825, "positions_angstrom": {"In": [[1.577, 10.274, 3.154], [1.356, 6.764, 2.722], [6.731, 2.266, 2.359], [7.305, 5.526, 1.866], [10.51, 3.253, 7.489], [4.194, 2.626, 7.29], [9.55, 6.132, 4.926], [4.322, 8.225, 1.753], [4.547, 0.705, 4.698], [6.617, 7.02, 4.808], [4.848, 6.148, 7.866], [9.426, 8.044, 2.047], [1.567, 2.335, 9.659], [6.526, 7.401, 10.269], [10.128, 0.259, 0.615], [10.006, 9.376, 5.321], [7.137, 9.844, 4.249], [8.618, 2.921, 10.486], [3.443, 7.847, 4.936], [4.171, 5.078, 2.569], [1.814, 8.443, 9.853], [1.72, 10.711, 6.872], [3.542, 2.074, 1.769], [5.496, 3.261, 10.212], [4.05, 10.731, 10.201], [7.488, 4.413, 7.795], [7.056, 1.087, 7.253], [9.928, 6.04, 10.221], [2.125, 3.732, 4.901], [9.451, 2.069, 4.706], [6.351, 3.848, 4.966], [6.954, 10.507, 1.0], [2.776, 5.055, 10.449], [4.784, 9.476, 7.372]], "O": [[7.867, 9.274, 2.395], [7.063, 2.575, 8.974], [8.61, 9.769, 10.523], [8.246, 10.42, 8.014], [8.597, 2.639, 6.752], [5.444, 4.366, 6.898], [4.092, 3.932, 0.816], [2.855, 9.762, 8.522], [1.102, 1.655, 7.773], [5.547, 6.554, 1.183], [10.369, 1.855, 10.17], [8.242, 8.229, 5.364], [7.766, 5.394, 5.888], [3.076, 2.007, 5.68], [10.701, 9.88, 2.123], [6.085, 10.339, 5.988], [10.669, 9.428, 7.348], [2.005, 7.403, 6.564], [3.392, 9.896, 5.764], [8.815, 7.667, 8.763], [0.167, 3.228, 5.429], [2.563, 8.431, 3.16], [4.897, 3.026, 3.275], [8.247, 1.317, 1.089], [10.724, 7.718, 4.073], [3.619, 3.289, 9.164], [0.087, 5.013, 3.305], [0.136, 7.075, 0.988], [9.208, 4.44, 9.006], [8.731, 0.205, 4.989], [0.616, 6.953, 9.007], [2.948, 9.213, 0.508], [10.49, 2.108, 2.575], [6.096, 0.444, 3.129], [1.055, 4.39, 8.793], [6.213, 5.355, 9.319], [0.735, 10.718, 5.0], [4.977, 0.684, 8.305], [5.301, 8.367, 3.691], [8.39, 6.524, 3.248], [9.659, 4.347, 1.022], [5.56, 9.261, 0.238], [5.54, 8.023, 8.613], [2.068, 3.364, 2.828], [4.998, 7.305, 6.16], [2.487, 1.13, 0.195], [10.709, 5.636, 6.639], [2.597, 4.756, 6.733], [5.813, 2.06, 5.87], [7.969, 3.21, 3.758], [2.874, 6.332, 1.314], [5.929, 5.418, 3.652], [6.992, 3.757, 0.857], [3.035, 6.39, 8.894], [0.143, 9.743, 9.858], [3.282, 0.488, 3.037], [1.293, 3.806, 0.51], [2.818, 5.757, 4.1], [5.333, 1.354, 0.541], [8.258, 6.821, 0.44]], "W": [[0.271, 3.7, 2.047], [1.457, 5.984, 7.517], [9.419, 9.337, 8.811]]}}, "run_times": ["melt and quench on the learned potential PET-MAD-S 1.6 (with VASP's single points, to correct its pressure), 3 runs (97 to 101 atoms): 3,120 to 4,345 s each on 16 vCPUs (AMD EPYC).", "r²SCAN+rVV10 relaxation in VASP, 6 runs (97 to 101 atoms): 643 to 3,517 s each on 16 vCPUs (AMD EPYC, Intel Xeon).", "r²SCAN response to a field in VASP, 4 runs (97 to 101 atoms): 1,713 to 3,198 s each on 16 vCPUs (AMD EPYC, Intel Xeon).", "r²SCAN+rVV10 force constants in VASP, 4 runs (97 to 101 atoms): 839 to 1,147 s each on 16 vCPUs (AMD EPYC, Intel Xeon).", "r²SCAN+rVV10 elastic constants in VASP, 6 runs (97 to 101 atoms): 1,064 to 2,164 s each on 16 vCPUs (AMD EPYC, Intel Xeon).", "HSE06 levels in VASP, 4 runs (97 to 101 atoms): 226 to 349 s each on 16 vCPUs (AMD EPYC, Intel Xeon).", "r²SCAN optical spectrum in VASP, 4 runs (97 to 101 atoms): 1,161 to 2,257 s each on 16 vCPUs (AMD EPYC, Intel Xeon).", "melt and quench on the learned potential PET-MAD-S 1.6, 2 runs (97 to 101 atoms): 2,537 to 6,902 s each on 16 vCPUs (AMD EPYC, Intel Xeon).", "melt and quench on the learned potential PET-MAD-S 1.6 (97 atoms): 5,518 s on 4 vCPUs (Intel Xeon)."]}